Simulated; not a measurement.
{"formula": "Cu2AuF6", "space_group": "C2/c", "property": "magnetic ground state among collinear orders", "method": {"name": "r²SCAN", "program": "dft", "known_error": "On insulators without a U in our tests, it told rightly whether a magnet has a net moment or is an antiferromagnet in 124 of 135, missed measured ordered moments by 0.4 μB on average, and gave an order to 9 of 22 that really have none. Its competing phases and elements may have used any of our builds. Put on one zero, their energies agreed within 0.13 meV per atom in nine of ten, but about one magnetic run in fifty ended in another state."}, "notes": ["The moments are spins alone, and a site's is that within a sphere whose radius is about 0.4 of its atom's shortest bond.", "The values with spin–orbit coupling rest on a further run, with no atom moved and the spins started along c. All the others leave it out.", "With spin–orbit coupling a gap in r²SCAN is usually too narrow, so it needn't be nearer the real one than the gap without."], "caution": "Some of these results are doubtful; see the notes after them.", "structure": {"cell": {"a": 8.892, "b": 10.244, "c": 5.785, "beta": 104.96}, "sites": [["Cu", "8f", 0.1343, 0.0856, 0.1146], ["Au", "4e", 0, 0.3998, 0.25], ["F", "8f", 0.0876, 0.0926, 0.5213], ["F", "8f", 0.1558, 0.2638, 0.174], ["F", "8f", 0.159, 0.4518, 0.7271]], "relaxed_in": "r²SCAN", "starting_structure": "a calculated one from the Alexandria database"}, "values": {"magnetic_order": "antiferromagnetic", "kind_of_order_is_decided_in_this_method": true, "net_moment_μB_per_formula_unit": 0.0, "site_moments_μB": {"Cu": [0.7, -0.7], "Au": [0.51, -0.51]}, "with_spin_orbit": {"sizes_of_spin_moments_μB": {"Cu": 0.69, "Au": 0.49}}, "without_it_on_the_same_k_points": {"sizes_of_spin_moments_μB": {"Cu": 0.7, "Au": 0.51}}, "list_of_orders": [{"order": "the ground state's order (spins opposed in all of the Cu–Cu pairs at 2.97 Å, all of the Au–Cu pairs at 3.59 Å, all of the Au–Au pairs at 3.59 Å and all of the Au–Cu pairs at 3.67 Å)", "energy_meV_per_magnetic_atom": -5.1}, {"order": "spins opposed in half of the Cu–Cu pairs at 2.97 Å, all of the Au–Cu pairs at 3.59 Å, half of the Au–Au pairs at 3.59 Å and all of the Au–Cu pairs at 3.67 Å", "energy_meV_per_magnetic_atom": -2.5}, {"order": "Au opposed to Cu (spins opposed in none of the Cu–Cu pairs at 2.97 Å, all of the Au–Cu pairs at 3.59 Å, none of the Au–Au pairs at 3.59 Å and all of the Au–Cu pairs at 3.67 Å)", "energy_meV_per_magnetic_atom": 0}]}, "ground_state": {"method": "r²SCAN", "program": "dft", "energy_above_hull_meV_per_atom": 116}, "notes_on_the_results": {"notes": ["By their coarse meshes of k-points, the list's energies can be several meV off.", "Spins are opposed in all of the Cu–Cu pairs at 2.98 Å and in none at 3.18 Å. The spins form alternating (010) layers, 1.9 to 3.2 Å apart.", "This is the lowest state found from 27 collinear starts. The list's distances and energies, per Cu or Au atom, are from rougher runs with fewer k-points, on the structure relaxed from parallel spins. With the two compared states relaxed and with the full k-points, this state lies 5.5 meV per Cu or Au atom below the state that parallel spins led to. Some spins of a parallel start turned over by themselves, so there is no relaxed parallel state to compare with. The list leaves out further states, from +9.3 up.", "Without a U, the gap in r²SCAN of a compound with moments on an open d shell can be several times too narrow."]}}